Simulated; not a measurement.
{"formula": "CdIn2GeAs4", "space_group": "I-42m", "property": "relaxed structure and formation energy", "method": {"name": "r²SCAN+rVV10", "program": "dft", "known_error": "On compounds with a large volume per atom in our tests, it missed measured formation enthalpies by 0.06 eV per atom and volumes by 1.7% on average. Its competing phases and elements may have used any of our builds. Put on one zero, their energies agreed within 0.13 meV per atom in nine of ten, but about one magnetic run in fifty ended in another state."}, "notes": ["A learned potential took the relaxation's first steps, and DFT finished it. No distortion of lower symmetry was looked for, except any that an order of spins or orbitals brings, so the crystal may be unstable against one.", "The hull is built from a list of measured and predicted phases of these elements, in the same method. Most of those were relaxed by a learned potential and then loosely by DFT, which in a few left the potential's cell as it was.", "Our list of phases has no other structure of this formula, so none was compared."], "caution": "Some of these results are doubtful; see the notes after them.", "structure": {"cell": {"a": 6.024, "c": 11.69}, "sites": [["Cd", "2a", 0, 0, 0], ["In", "4d", 0, 0.5, 0.25], ["Ge", "2b", 0, 0, 0.5], ["As", "8i", 0.235, 0.235, 0.3811]], "relaxed_in": "r²SCAN+rVV10", "before_relaxation": {"source": "a calculated one from the Alexandria database", "space_group": "I-42m", "cell": {"a": 6.119, "c": 11.921}, "sites": [["Cd", "2a", 0, 0, 0], ["In", "4d", 0, 0.5, 0.25], ["Ge", "2b", 0, 0, 0.5], ["As", "8i", 0.2357, 0.2357, 0.381]]}}, "values": {"formation_energy_eV_per_atom": -0.241, "energy_above_hull_meV_per_atom": 6, "cohesive_energy_eV_per_atom": 3.11, "band_gap_eV": 0.14, "gap_is_direct": true, "least_direct_gap_eV": 0.14, "density_g_per_cm3": 5.59, "volume_Å3_per_atom": 26.51, "magnetic_order": "none", "dimensions_of_bonding": 3, "is_polar": false, "nearest_neighbours_Å": {"Ge–As": 2.44, "In–As": 2.63, "Cd–As": 2.65}, "neighbours": {"Cd": "4 As at 2.65 Å [CdAs₄ tetrahedron, angles 106 to 117°]", "In": "4 As at 2.63 Å [InAs₄ tetrahedron]", "Ge": "4 As at 2.44 Å [GeAs₄ tetrahedron]", "As": "1 Ge at 2.44 Å, 2 In at 2.63 Å and 1 Cd at 2.65 Å"}, "lowest_mixture_of_other_formulas": [{"formula": "InAs", "space_group": "F-43m", "share_of_atoms": 0.5, "formation_energy_eV_per_atom": -0.36, "structure_is_from": "the Materials Project"}, {"formula": "CdGeAs2", "space_group": "I-42d", "share_of_atoms": 0.5, "formation_energy_eV_per_atom": -0.132, "structure_is_from": "the Materials Project"}], "energy_above_that_mixture_meV_per_atom": 6}, "notes_on_the_results": {"notes": ["With a gap as narrow as this crystal's, r²SCAN+rVV10 can put the wrong valley lowest, as it does in Ge.", "Through its 4 As, Cd shares corners with 8 In and 4 Ge. Through its 4 As, In shares corners with 4 Cd, 4 In (In–As–In 108°) and 4 Ge. Through its 4 As, Ge shares corners with 4 Cd and 8 In.", "The formation energy is relative to hcp Cd, fcc In, diamond Ge and grey As.", "No moments survive from a start with parallel spins.", "The band gap is direct, at Γ.", "In r²SCAN+rVV10, a gap as narrow as this crystal's is often half the real one, or less."]}, "run_times": {"relaxation_and_ground_state": ["The learned potential PET-MAD, first guess at the structure, which DFT may not use (8 atoms): 12 s on 4 vCPUs (AMD EPYC).", "r²SCAN+rVV10 single point, 5 runs (8 atoms): from 10 s (75 k-points, light settings) to 18 s (200 k-points) on 4 vCPUs (AMD EPYC), summing to 77 s.", "r²SCAN+rVV10 relaxation (8 atoms, 200 k-points, 4 steps): 11 s on 16 vCPUs (AMD EPYC).", "r²SCAN+rVV10 single point with band energies, 4 runs (8 atoms, 5×5×5 k-mesh): from 10 s (bands at 3 k-points) to 27 s (bands at 70 k-points) on 4 vCPUs (AMD EPYC), summing to 61 s.", "Together these used 13 vCPU-minutes."]}}